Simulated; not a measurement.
{"formula": "VB2", "space_group": "P6/mmm", "property": "electric field gradients and quadrupole couplings", "method": {"name": "r²SCAN", "program": "dft", "known_error": "In our tests on 74 crystals, 83 quadrupole couplings of various elements lay typically 10% from the measured ones, and within 25% four times in five, though small ones can be far off."}, "notes": ["The gradients are for atoms at rest. Vzz is the tensor's principal value of largest size. A coupling is the size of eQVzz/h, for the isotope's tabulated quadrupole moment Q (Stone, IAEA, INDC(NDS)-0833, 2021)."], "caution": "Some of these results are doubtful; see the notes after them.", "values": {"sites": {"V": {"Vzz_1e21_V_per_m2": 1.52, "asymmetry": 0.0, "isotope": "51V", "quadrupole_coupling_size_MHz": 1.91, "highest_NQR_line_MHz": 0.41}, "B": {"Vzz_1e21_V_per_m2": 0.29, "asymmetry": 0.0, "Vzz_axis": "along c", "isotope": "11B", "quadrupole_coupling_size_MHz": 0.285, "highest_NQR_line_MHz": 0.142}}}, "structure": {"cell": {"a": 2.986, "c": 3.013}, "sites": [["V", "1a", 0, 0, 0], ["B", "2d", "1/3", "2/3", 0.5]], "relaxed_in": "r²SCAN", "starting_structure": "a measured one from the Crystallography Open Database"}, "measured": ["The measured quadrupole coupling of its B atoms is 0.4 MHz, for ¹¹B, by nuclear magnetic resonance (assessed by Bastow et al., Solid State Nuclear Magnetic Resonance, 2026).", "The measured quadrupole coupling of its V atoms is 2.18 ± 0.17 MHz, for ⁵¹V, by nuclear magnetic resonance (assessed by Bastow et al., Solid State Nuclear Magnetic Resonance, 2026)."], "ground_state": {"method": "r²SCAN", "program": "dft", "energy_above_hull_meV_per_atom": 0, "magnetic_order": "none"}, "notes_on_the_results": {"notes": ["By Löwdin's projections, B's p orbital along the axis of Vzz holds 0.91 electrons, and the two across it 0.88 each on average. These counts move charge from anions to cations, so they compare only between sites with like neighbours, and to about 0.03 electron. So small an imbalance says little about the gradient.", "At V, a coarser mesh of k-points may change the gradient by up to a quarter, or by 0.04 × 10²¹ V/m² where it is small."]}, "run_times": {"this_property": ["r²SCAN single point with electric field gradients, 2 runs (3 atoms): 5 s (27×27×27 k-mesh) and 13 s (37×37×37 k-mesh) on 4 vCPUs.", "r²SCAN single point (3 atoms, 22×22×22 k-mesh): 6 s on 4 vCPUs (AMD EPYC).", "Together these used 96 vCPU-seconds."]}}